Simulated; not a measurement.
{"property": "capture of carriers at a defect's level", "host": "monoclinic HfO₂", "formula": "HfO2", "space_group": "P2_1/c", "defect": "an interstitial C", "symbol": "C_i", "level": "(+4/+3)", "method": "Every value is calculated by DFT, and not measured, in our plane-wave PAW DFT code. Each is under its method's name: the screened hybrid HSE06; DD-r²SCAN, which is r²SCAN with a share of 1/ε∞ = 0.22 of unscreened exact exchange; the middle-range hybrid HISS; or plain r²SCAN, whose gap is too narrow. The cell has 144 sites, on r²SCAN's lattice, with one mean-value k-point and smooth cutoffs centred on 510 eV (HSE06 and HISS) and 540 eV (DD-r²SCAN and r²SCAN). Each charge's start came from a search of many sites, shapes and spins in r²SCAN and HSE06. HSE06 relaxed those starts. To find two states that a downhill path joins, one charge's structure is then given the other charge and relaxed. Each method relaxed both states at those spins, and followed each along the line through the minima, with closed shells kept unpolarised. Lower electronic states were searched for at both minima's structures, and not at the other points. The points take a looser SCF tolerance than the default, which moved a test's energy by under 0.2 meV. Where the carrier leaves its orbital on the defect, the difference of the two curves is extended as a straight line. Levels have Kumagai and Oba's correction (Phys. Rev. B 89, 195205), and count from that method's own band edges. The ions beyond the cell are added, as a second vibration that a point charge displaces, to the relaxation energies, Huang–Rhys factors, light, barriers and cross-sections. Cross-sections follow Alkauskas, Yan and Van de Walle (Phys. Rev. B 90, 075202), on each method's anharmonic curves. All take HSE06's electron–phonon coupling with the bands within 26 meV of the edge, uncorrected for the cell's charge, and a point charge's Sommerfeld factor at HSE06's harmonic mean mass. That analysis is by our own code. There is no spin–orbit coupling, dispersion term, vibrational entropy or narrowing of the gap by vibrations.", "lab_check": {"result": "This kind missed most of the marks that were set before it was compared with measurements. Only its levels passed. The figures are HSE06's, mostly for Si, Ge and GaN, and no gate oxide or silicon nitride was checked.", "levels": "Passed in HSE06 and DD-r²SCAN, and missed in the other two. 55 of 57 were found, and missed by 0.13 eV on average (10% of the gap), and by up to 0.67. DD-r²SCAN's missed by 0.13, HISS's by 0.18 and r²SCAN's by 0.28. Differences within a host missed by 0.14 eV, which is 90% of their mean size, though those over 0.2 eV had the right sign in 93% of pairs. The only three in oxides (Ga₂O₃ and ZnO) were all about 0.4 eV too shallow (34 to 71% of their depth). HSE06's gaps of GaN and AlN are 8% too narrow, and the other hybrids' 5 to 16% too wide. Oxides' gaps may be further off.", "relaxation_energies": "Missed. 20 were too large by 0.17 eV on average (53% of the measured mean), as an offset and not a factor, and the other hybrids' were larger still. In GaN about 0.07 eV of that comes from how the measured ones are defined. Changes within a host were good to 28%, and those over 0.1 eV had the right sign in 96% of pairs. Ten phonon energies were 37% too low, largely as they leave out the ions beyond the cell.", "light": "Missed. All 16 energies were too low, by 0.45 eV on average (17%; DD-r²SCAN's missed by 12% and HISS's by 11%) and by up to 1.3 in ZnO, though changes over 0.2 eV within a host all had the right sign. Ten widths in GaN were within 11% on average, but their order was unreliable.", "cross_sections": "Missed badly. 30 of 44 got a value. The 16 that release under three times their relaxation energy were off by a median factor of 10, and by up to 10⁵. The other 14 were off by a median factor of about 6,000, and by up to 10¹⁰ or more, nearly all too low, as were all 7 at attractive centres.", "barriers": "Missed. The cross-sections' own had a value for only 11, which missed by 0.02 eV on average, or as much as their size. Of the 16 classical barriers on the curves, 8 were under 0.1 eV, and the rest were 0.12 to 2.3 eV. So a high barrier or a small cross-section here doesn't show that the real capture is slow."}, "known_error": "A random sample, of 69 levels of 25 defects, was repeated in HSE06 in a cell about twice as large, at one k-point. In gaps over 2 eV the levels moved by 0.3% of the gap on average, the relaxation energies by 1.5% of their mean and the barriers by 5% of theirs. In narrower gaps those were 1.3%, 7% and 27%, the last mostly in a few cases. Cross-sections typically moved under twofold, but at worst by over 10⁵ (in Ge). By the later, fuller set of those repeats, about one in nine distances between the minima, and one in seven Huang–Rhys factors, moved by 10% or more. Searching 26 crossings in all coordinates changed their barriers by about 20% of their mean, and lowered 5 by over 0.1 eV. In a small cell, VASP's HSE06 repeated 172 sums of the two relaxation energies to 0.3% of their mean in the wider gaps, and to 0.5% in the narrower. In one more it ended in another electronic state, and was 55% higher. A barrier that rests on an extended curve is rough. Searching 47 defects again, with three times the random moves, found a state that was over 0.1 eV lower at 5 of their 154 stable charges (3%), all in oxides.", "definitions": "Q is the mass-weighted distance along the straight line from the higher charge's minimum (x = 0) to the lower's (x = 1). A charge's relaxation energy is its energy at the other's structure above its own minimum. Its phonon energy is from the cell's curvature along Q about that minimum, and its Huang–Rhys factor counts the phonons in its relaxation. A barrier on the curves is the least classical energy at which the two states meet, with the carrier at its band's edge. Tunnelling or a crossing off the line can make a real activation energy far lower, and a repulsive centre's field adds to it. Marcus's is (released − λ)²/4λ, for the mean relaxation energy λ, where the two are within twofold. A capture is inverted if it releases more than the final charge's relaxation energy. Light's energies are vertical ones, between the level and that band's edge. They're given where they lie in the gap and both charges keep the carrier on the defect, and don't show that it glows. A width is at half height, for a Gaussian. It takes one vibration along the line for all those in the cell, and so is narrower than they would give wherever soft and stiff ones both take part. A cross-section is for direct capture by many phonons alone, into one final structure, and is the coefficient over √(3kT/m), with the density-of-states mass. It leaves out capture through excited or hydrogen-like states, other vibrations, Auger capture and light, so a real one can be far larger. The carrier is taken to be in its band, though many oxides trap holes by themselves. A host's atom between the sites, with an empty site beside it, has sometimes just swung aside by about 1 Å, with its bonds whole. A small v is a vacancy.", "notes_with_values_in_HSE06_unless_they_name_another_method": ["In this host HSE06 traps a hole with no defect, about 0.11 eV from its band's edge. So a defect binds one only by as much as its level is deeper than that."], "band_gap_eV": {"HSE06": 5.72, "DD-r²SCAN": 6.58, "HISS": 6.58, "r²SCAN": 4.59}, "level_above_valence_band_eV": {"HSE06": 2.53, "DD-r²SCAN": 2.84, "HISS": 2.99, "r²SCAN": 1.7}, "distance_between_the_minima_u½Å": {"HSE06": 3.22, "DD-r²SCAN": 3.18, "HISS": 3.17, "r²SCAN": 3.23}, "longest_move_of_an_atom_Å": {"HSE06": 0.4, "DD-r²SCAN": 0.39, "HISS": 0.39, "r²SCAN": 0.4}, "part_of_each_relaxation_energy_from_ions_beyond_the_cell_eV": 0.28, "states": [{"charge": 4, "net_spin_μB": 0, "structure_in_HSE06": "One C lies between the sites, with 3 O at 1.26 to 1.29 Å and 3 Hf at 2.55 to 2.64 Å.", "relaxation_energy_eV": {"HSE06": 2.23, "DD-r²SCAN": 2.31, "HISS": 2.4, "r²SCAN": 2.03}, "phonon_energy_meV": {"HSE06": 39, "DD-r²SCAN": 40, "HISS": 41, "r²SCAN": 38}, "Huang_Rhys_factor": {"HSE06": 54.0, "DD-r²SCAN": 54.0, "HISS": 55.0, "r²SCAN": 49.0}}, {"charge": 3, "net_spin_μB": 1, "structure_in_HSE06": "One C lies between the sites, with 3 O at 1.35 to 1.38 Å and 3 Hf at 2.62 to 2.73 Å.", "relaxation_energy_eV": {"HSE06": 2.02, "DD-r²SCAN": 2.15, "HISS": 2.21, "r²SCAN": 1.91}, "phonon_energy_meV": {"HSE06": 46, "DD-r²SCAN": 48, "HISS": 48, "r²SCAN": 45}, "Huang_Rhys_factor": {"HSE06": 41.0, "DD-r²SCAN": 43.0, "HISS": 43.0, "r²SCAN": 39.0}}], "electron_capture": {"reaction": "C_i(+4) + e⁻ → C_i(+3)", "centre": "attractive", "energy_released_eV": {"HSE06": 3.19, "DD-r²SCAN": 3.74, "HISS": 3.59, "r²SCAN": 2.89}, "barrier_on_the_curves_eV": {"HSE06": "not found, as the level stops moving", "DD-r²SCAN": "not found, as the level stops moving", "HISS": "not found, as the level stops moving", "r²SCAN": "not found, as the level stops moving"}, "Marcus's_barrier_eV": {"HSE06": 0.13, "DD-r²SCAN": 0.26, "HISS": 0.18, "r²SCAN": 0.11}, "emitted_light_eV": {"HSE06": 1.17, "DD-r²SCAN": 1.59, "HISS": 1.38, "r²SCAN": 0.97}, "its_width_at_0_K_eV": {"HSE06": 0.51, "DD-r²SCAN": 0.54, "HISS": 0.56, "r²SCAN": 0.49}, "absorbed_light_that_frees_the_carrier_eV": {"HSE06": 5.42, "DD-r²SCAN": 6.05, "HISS": 5.99}, "no_cross_section": "The curves give none."}, "hole_capture": {"reaction": "C_i(+3) + h⁺ → C_i(+4)", "centre": "repulsive", "energy_released_eV": {"HSE06": 2.53, "DD-r²SCAN": 2.84, "HISS": 2.99, "r²SCAN": 1.7}, "barrier_on_the_curves_eV": {"HSE06": 0.01, "DD-r²SCAN": 0.05, "HISS": 0.05, "r²SCAN": 0.02}, "Marcus's_barrier_eV": {"HSE06": 0.02, "DD-r²SCAN": 0.04, "HISS": 0.05, "r²SCAN": 0.01}, "emitted_light_eV": {"HSE06": 0.3, "DD-r²SCAN": 0.53, "HISS": 0.59}, "absorbed_light_that_frees_the_carrier_eV": {"HSE06": 4.55, "DD-r²SCAN": 4.99, "HISS": 5.2, "r²SCAN": 3.61}, "doubts_on_the_cross_section": "A point charge overstates the repulsion of so heavy or weakly screened a carrier.", "direct_multiphonon_cross_section_at_300_K_cm²": {"HSE06": 1.1e-21, "DD-r²SCAN": 4.7e-22, "HISS": 4.1e-22, "r²SCAN": 7.8e-22}, "its_range_among_the_hybrids_in_decades": 0.4, "in_HSE06": {"coupling_eV_per_u½Å": 0.028, "coupling_taken_at": "C_i(+4)", "Sommerfeld_factor_at_300_K": 6.2e-08, "coefficient_at_300_K_cm³_per_s": 7e-15, "cross_section_cm²": {"150 K": 7.4e-24, "450 K": 1.1e-20}, "its_activation_energy_near_300_K_eV": 0.16}}, "agreement_between_methods": {"the_level_lies": {"in the gap's lower half": "HSE06, DD-r²SCAN, HISS and r²SCAN"}, "the_electron's_capture_is": {"inverted": "HSE06, DD-r²SCAN, HISS and r²SCAN"}, "the_hole's_capture_is": {"inverted": "HSE06, DD-r²SCAN and HISS", "not inverted": "r²SCAN"}, "range_of_λ_among_the_hybrids_as_percent_of_its_mean": 8}, "atoms_in_HSE06": {"orbital_that_takes_the_carrier": "By Löwdin's projections at x = 0.5 and one k-point, which can make like atoms differ, it has 48% on C1 (mostly p), 10% on O2 (mostly p), 10% on O1 (mostly p) and 8% on O3 (mostly p), and 1% on the half of the atoms that is furthest from the defect.", "bonds_and_near_distances_that_change_most_Å_from_+4_to_+3": ["Hf3–O2 2.512 → 2.334", "Hf1–O1 2.369 → 2.229", "O3–Hf4 2.424 → 2.300", "Hf3–C1 2.636 → 2.735", "O3–C1 1.286 → 1.383", "O1–C1 1.263 → 1.348"], "columns": "atom | place at x = 0, in Å from the defect's middle | move to x = 1, in Å | moments at x = 0 and 1, in μB | Bader charges likewise", "nearest_atoms": ["C1 | 0.00 0.00 0.00 | -0.17 0.22 0.29 | 0.00 0.47 | 2.40 1.66", "O1 | 0.71 -0.84 0.62 | 0.01 0.13 0.06 | 0.00 0.10 | -1.33 -1.31", "O2 | 0.34 1.22 -0.02 | 0.05 0.14 -0.15 | 0.00 0.11 | -1.33 -1.30", "O3 | -1.00 -0.43 -0.68 | -0.06 0.08 0.08 | 0.00 0.09 | -1.34 -1.30", "O4 | 1.41 -0.10 -1.85 | 0.00 -0.04 -0.04 | 0.00 0.00 | -1.37 -1.37", "Hf1 | 2.49 0.55 -0.11 | -0.08 -0.03 0.00 | 0.00 0.02 | 2.73 2.75", "O5 | -1.89 -0.62 1.63 | -0.07 -0.03 0.06 | 0.00 0.04 | -1.41 -1.40", "Hf2 | -0.95 -2.36 0.54 | 0.05 0.08 -0.03 | 0.00 0.01 | 2.73 2.74", "Hf3 | -0.36 0.98 -2.42 | 0.02 -0.03 0.08 | 0.00 0.01 | 2.74 2.76", "Hf4 | -3.12 0.51 0.06 | 0.02 -0.02 0.01 | 0.00 0.01 | 2.76 2.76"]}, "curves_in_HSE06": {"columns": "x | Q in u½Å | the cell's energy in eV above its own minimum, of C_i(+4) | of C_i(+3). Brackets mark a point that the curve leaves out, as one charge's electrons are changing their state there or before it, and a dash one that wasn't obtained.", "points": ["-1.24 | -3.99 | 2.582 | –", "-0.89 | -2.88 | 1.388 | (3.807)", "-0.57 | -1.85 | 0.591 | 2.926", "-0.27 | -0.87 | 0.133 | 2.277", "0.00 | 0.00 | 0.000 | 1.740", "0.25 | 0.81 | 0.119 | 1.169", "0.50 | 1.61 | 0.484 | 0.592", "0.75 | 2.42 | 1.098 | 0.161", "1.00 | 3.22 | 1.943 | 0.000", "1.24 | 3.99 | 2.903 | 0.154", "1.47 | 4.73 | 3.901 | 0.596", "1.72 | 5.54 | (4.958) | 1.379", "2.01 | 6.47 | – | 2.550"]}, "host_crystal": {"primitive_cell_Å": ["5.1136 0.0000 -0.0068", "0.0000 5.1816 0.0000", "-0.8647 0.0000 5.2237"], "supercell_matrix": [[-1, 2, -1], [1, 2, 1], [2, -1, -1]], "nearest_image_Å": 12.4, "means_over_directions_in_r²SCAN": {"optical_permittivity": 4.55, "static_permittivity": 17.6, "mean_longitudinal_optical_phonon_meV": 83}, "masses_of_one_band_and_valley_in_HSE06": {"electron": {"density_of_states": 1.6, "harmonic_mean": 1.3}, "hole": {"density_of_states": 3.1, "harmonic_mean": 2.7}}}, "notes_on_the_results": {"notes_with_values_in_HSE06_unless_they_name_another_method": ["This C_i(+4) lies 0.35 eV above the lowest that was found at that charge, and so is metastable. The level between the two charges' lowest states is at 2.88 eV from the valence band's edge.", "C_i(+3) is never the lowest charge (a negative U), by at least 0.58 eV: +4 and +2 are equal at 2.30 eV from the valence band's edge.", "In HSE06, DD-r²SCAN, HISS and r²SCAN the level stops moving along the line before it reaches the conduction band. An excited state, which an extended curve may follow, or other motions could still take it there, so this doesn't show that electrons are captured slowly."]}, "run_times": ["HSE06 relaxation and search for lower electronic states in our DFT code, 3 runs (145 atoms): 29 to 36 s each on one H200.", "HSE06 relaxation and search for lower electronic states in our DFT code (145 atoms): 29 s on one H100.", "HSE06 in our DFT code: both charges' relaxations, the points of both curves, and the searches for lower electronic states (145 atoms): 204 s on one H200.", "HSE06 relaxation of the perfect supercell, and band edges in the primitive cell, in our DFT code (144 atoms): 19 s on one H200.", "HSE06 electron–phonon couplings with the band edges in our DFT code (145 atoms): 139 s on one H200.", "DD-r²SCAN in our DFT code: both charges' relaxations, the points of both curves, and the searches for lower electronic states (145 atoms): 248 s on one H200.", "DD-r²SCAN relaxation of the perfect supercell, and band edges in the primitive cell, in our DFT code (144 atoms): 17 s on one H200.", "HISS in our DFT code: both charges' relaxations, the points of both curves, and the searches for lower electronic states (145 atoms): 281 s on one H200.", "HISS relaxation of the perfect supercell, and band edges in the primitive cell, in our DFT code (144 atoms): 49 s on one H200.", "r²SCAN in our DFT code: both charges' relaxations, the points of both curves, and the searches for lower electronic states (145 atoms): 698 s on 32 vCPUs (AMD EPYC).", "r²SCAN relaxation of the perfect supercell, and band edges in the primitive cell, in our DFT code (144 atoms): 20 s on 32 vCPUs (AMD EPYC)."]}